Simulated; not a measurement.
{"formula": "CsMgH3", "space_group": "R-3m", "property": "electronic permittivity and Born charges", "method": {"name": "HSE06 perturbation theory, with the ions held, on the structure from r²SCAN", "program": "dft", "known_error": "In our tests of HSE06 on 19 crystals without moments, the electronic permittivity was typically 2% from the measured one, and at worst 35% too low."}, "notes": ["The indices and the reflectance, at normal incidence, hold well below the gap and above the vibrations, and the polarisability is by Clausius and Mossotti's relation. A single permittivity is a mean over directions, and the single index and the reflectance follow from the mean electronic permittivity. The principal indices are listed lowest first, and the birefringence is their spread.", "Tensors have x along a and y in the plane of a and b, and a Born tensor is that of the atom at its site's listed position, with a row for each direction of the field. An element's sites are numbered in the structure's order.", "The structure's stability wasn't tested in HSE06.", "The remaining notes are on the crystal's structure and ground state.", "The measured crystal that matches it was made under high pressure, and may be only metastable at normal pressure.", "The gap in r²SCAN is typically 20 to 30% too narrow, by our tests."], "values": {"electronic_permittivity": 3.38, "refractive_index": 1.84, "principal_refractive_indices": [1.838, 1.838, 1.839], "birefringence": 0.001, "reflectance_below_the_gap": 0.087, "electronic_polarisability_Å3_per_formula_unit": 8.78, "electronic_permittivity_tensor": [[3.38, 0, 0], [0, 3.38, 0], [0, 0, 3.38]], "born_charges_e": [{"site": "Cs1", "mean": 1.15, "tensor": [[1.18, 0, 0], [0, 1.18, 0], [0, 0, 1.09]]}, {"site": "Cs2", "mean": 1.17, "tensor": [[1.22, 0, 0], [0, 1.22, 0], [0, 0, 1.08]]}, {"site": "Mg1", "mean": 1.58, "tensor": [[1.41, 0, 0], [0, 1.41, 0], [0, 0, 1.92]]}, {"site": "Mg2", "mean": 1.87, "tensor": [[1.81, 0, 0], [0, 1.81, 0], [0, 0, 1.99]]}, {"site": "H1", "mean": -1.03, "tensor": [[-0.84, 0, 0], [0, -1.31, 0.2], [0, 0.2, -0.94]]}, {"site": "H2", "mean": -0.95, "tensor": [[-0.94, 0.06, -0.02], [0.06, -0.87, 0.01], [0.02, -0.01, -1.06]]}]}, "structure": {"cell": {"a": 6.232, "c": 22.249}, "sites": [["Cs", "3a", 0, 0, 0], ["Cs", "6c", 0, 0, 0.2132], ["Mg", "3b", 0, 0, 0.5], ["Mg", "6c", 0, 0, 0.3791], ["H", "9e", 0.5, 0, 0], ["H", "18h", 0.1362, 0.8638, 0.5591]], "relaxed_in": "r²SCAN", "starting_structure": "a measured one, of the deuterated compound, from the Crystallography Open Database"}, "ground_state": {"method": "r²SCAN", "program": "dft", "energy_above_hull_meV_per_atom": 0, "magnetic_order": "none"}, "run_times": {"this_property": ["HSE06 single point (15 atoms, 16 k-points): 9 s on 16 vCPUs (AMD EPYC).", "HSE06 DFPT permittivity and Born charges with their ground state (15 atoms, 16 k-points, further k-points of its own for the field's response): 39 s on 16 vCPUs (AMD EPYC).", "Together these used 13 vCPU-minutes."]}}